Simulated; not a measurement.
{"series": "CN* → C* + N* on Mo(110)", "what_changes": "the layer that covers the face", "about": "These values are gathered from the members' own records, and the series may have further members that aren't given here. A pair of members is compared in the methods that have both. The methods disagree on it if two put it in opposite orders, each by more than any stated margin, and it's otherwise too close to tell if one is within that margin. Signs are counted likewise. A percentage is null where the mean size is within the margin. Agreement between methods doesn't show that they're right.", "quantities": [{"quantity": "the top above the reactants, in eV", "methods_and_checks": ["Plane-wave PAW DFT. rev-vdW-DF2 made the structures and vibrations, from starts that learned potentials proposed, and r²SCAN+rVV10, optB88-vdW and RPBE are single points on those structures. optB88-vdW is close kin to rev-vdW-DF2, so their agreement shows little. RPBE has no dispersion, so it binds large fragments too weakly, to the slab and to each other. A star marks what is adsorbed. Energies are electronic, with no zero-point energy unless they say so. PET-MAD ran with D3 dispersion. A covered cell keeps its whole layer, and no barrier to getting through that is counted. Against 15 barriers of small molecules on Ru, Rh, Ir and NiAl, derived from measurements (three are those of functionals that match molecular beams, one of them RPBE), the mean absolute error was 0.41 eV (46% of the mean size) in rev-vdW-DF2, 0.50 (55%) in r²SCAN+rVV10, 0.35 (39%) in optB88-vdW and 0.16 (18%) in RPBE. On average rev-vdW-DF2 put the 7 from the gas 0.56 eV (77%) too low, the 5 splittings on the surface 0.29 eV (31%) too low and the 3 recombinations 0.28 eV (22%) too high. In rev-vdW-DF2, 29 differences between them of over 0.2 eV (0.87 on average) were 58% off, and 86% had the right sign. So rev-vdW-DF2 missed our pass mark (0.2 eV and 25%, with differences under 50% off and 85% right in sign). RPBE met it. Trends between faces are barely tested. No measured case had a halogen, a precursor or a large ligand, or was on Mo or a silicide. That check is of clean faces. Among spectators only two values were checked, water's binding among O on Ru and CO's barrier to burning among O on Rh (with 0.44 of a layer, against the measured 0.5), and the mean absolute error was 0.18 eV (20% of the mean size) in rev-vdW-DF2, 0.33 (37%) in r²SCAN+rVV10, 0.18 (21%) in optB88-vdW and 0.27 (30%) in RPBE. These are too few for a pass."], "members": [{"member": "none", "rev-vdW-DF2": 1.45, "r²SCAN+rVV10": 1.51, "optB88-vdW": 1.43, "RPBE": 1.41}, {"member": "O*, 12 in the cell, or 10.7 a nm²", "note": "Its own record lists doubts. ", "rev-vdW-DF2": 1.39, "r²SCAN+rVV10": 1.59, "optB88-vdW": 1.48, "RPBE": 1.74}], "agreement": {"margin": 0.05, "all methods but RPBE": {"on_each_member's_sign": {"agree": 2, "disagree": 0}, "on_each_pair's_order": {"agree": 0, "disagree": 1}}, "all methods": {"on_each_member's_sign": {"agree": 2, "disagree": 0}, "on_each_pair's_order": {"agree": 0, "disagree": 1}}, "r²SCAN+rVV10 against rev-vdW-DF2": {"on_each_member's_sign": {"agree": 2, "disagree": 0}, "on_each_pair's_order": {"agree": 0, "disagree": 1}, "mean_difference": 0.13, "mean_absolute_difference_as_percent_of_the_mean_size": 9.2, "mean_absolute_difference_in_changes_between_members_as_percent_of_their_mean_size": 233.3}, "optB88-vdW against rev-vdW-DF2": {"on_each_member's_sign": {"agree": 2, "disagree": 0}, "on_each_pair's_order": {"agree": 0, "disagree": 0, "too_close_to_tell": 1}, "mean_difference": 0.035, "mean_absolute_difference_as_percent_of_the_mean_size": 3.9, "mean_absolute_difference_in_changes_between_members_as_percent_of_their_mean_size": 183.3}, "RPBE against rev-vdW-DF2": {"on_each_member's_sign": {"agree": 2, "disagree": 0}, "on_each_pair's_order": {"agree": 0, "disagree": 1}, "mean_difference": 0.155, "mean_absolute_difference_as_percent_of_the_mean_size": 13.7, "mean_absolute_difference_in_changes_between_members_as_percent_of_their_mean_size": 650.0}}}]}